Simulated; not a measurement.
{"formula": "Zn3GeF8", "space_group": "Cm", "property": "Seebeck coefficient against doping and temperature", "of": {"carriers": "electrons"}, "method": {"name": "Boltzmann equation at a constant relaxation time, on HSE06's bands with spin–orbit coupling, as our own script fitted them to its levels and r²SCAN's", "program": "The DFT code and BoltzTraP2 26.3.1", "known_error": "In our only tests with gaps over 1 eV in r²SCAN, on three oxides and TiCoSb, whose gaps reach 2.2 eV, it fell short of all 14 measured coefficients, typically by a third."}, "notes": ["BoltzTraP2 interpolated the bands from 341 k-points that symmetry leaves distinct, and misses further points near the edges by about 1 meV.", "Each mass is that of one parabolic band with as many electrons and the same conductivity or Seebeck coefficient.", "The values without an axis are for grains of all orientations side by side. In so low a symmetry the axes are the conductivity's principal ones, which are found anew at each doping and temperature.", "While one sign of carrier conducts, the coefficient depends on how the relaxation time changes with energy, and not on its length. The second set of values has scattering in proportion to the density of states, which in doped crystals missed measurements by more, nearly always falling short, and sometimes had the wrong sign.", "The highest power factor is sought among the dopings of 10¹⁷ to 10²¹ per cm³ that give the coefficient the carriers' own sign, and leave the Fermi level within 0.5 eV of the gap.", "Doping only moves the Fermi level in the static crystal's bands, which is crude at 10²¹ per cm³. Phonon drag and polarons are left out, and whether the crystal can be so doped or so heated isn't calculated.", "The remaining notes are on the crystal's structure and ground state.", "The gap of a halide in r²SCAN is typically 25 to 35% too narrow, by our tests."], "values": {"net_doping_per_cm3": [1e+18, 1e+19, 1e+20, 1e+21], "seebeck_coefficient_microvolt_per_K": {"300 K": [-577, -381, -203, -65], "600 K": [-678, -480, -286, -105], "900 K": [-719, -520, -323, -129]}, "seebeck_coefficient_with_scattering_by_density_of_states_microvolt_per_K": {"300 K": [-467, -274, -115, -65], "600 K": [-610, -414, -230, -108], "900 K": [-687, -490, -298, -136]}, "seebeck_coefficient_by_axis_microvolt_per_K": {"best conducting": {"300 K": [-592, -397, -219, -74], "600 K": [-696, -498, -302, -116], "900 K": [-734, -536, -338, -142]}, "second": {"300 K": [-563, -368, -188, -47], "600 K": [-656, -458, -263, -81], "900 K": [-692, -494, -296, -100]}, "third": {"300 K": [-560, -364, -185, -65], "600 K": [-664, -466, -274, -102], "900 K": [-708, -510, -313, -120]}}, "conductivity_over_relaxation_time_1e18_per_ohm_m_s": {"300 K": [0.026, 0.26, 2.4, 19], "600 K": [0.021, 0.21, 2.1, 18], "900 K": [0.019, 0.19, 1.9, 17]}, "conductivity_over_relaxation_time_by_axis_1e18_per_ohm_m_s": {"best conducting": {"300 K": [0.037, 0.37, 3.6, 34], "600 K": [0.035, 0.35, 3.5, 33], "900 K": [0.034, 0.34, 3.4, 33]}, "second": {"300 K": [0.031, 0.31, 2.9, 17], "600 K": [0.022, 0.22, 2.1, 15], "900 K": [0.018, 0.18, 1.7, 13]}, "third": {"300 K": [0.0087, 0.086, 0.77, 4.9], "600 K": [0.0063, 0.062, 0.6, 4.8], "900 K": [0.0053, 0.053, 0.52, 4.5]}}, "fermi_level_above_the_conduction_band_bottom_eV": {"300 K": [-0.1, -0.04, 0.03, 0.15], "600 K": [-0.27, -0.15, -0.03, 0.15], "900 K": [-0.46, -0.28, -0.1, 0.13]}, "conductivity_mass_in_electron_masses": {"300 K": [1.1, 1.1, 1.2, 1.5], "600 K": [1.3, 1.3, 1.4, 1.6], "900 K": [1.5, 1.5, 1.5, 1.7]}, "seebeck_mass_in_electron_masses": {"300 K": [1.9, 1.9, 2.1, 2.2], "600 K": [2.1, 2.1, 2.1, 1.9], "900 K": [1.9, 1.9, 1.9, 1.6]}, "highest_power_factor_over_relaxation_time_1e10_W_per_m_K2_s": {"300 K": 12, "600 K": 24, "900 K": 31}, "doping_at_that_power_factor_per_cm3": {"300 K": 3e+20, "600 K": 4e+20, "900 K": 6e+20}, "seebeck_coefficient_at_that_power_factor_microvolt_per_K": {"300 K": -134, "600 K": -167, "900 K": -177}, "gap_of_these_bands_eV": 5.53}, "structure": {"cell": {"a": 11.859, "b": 4.043, "c": 8.553, "beta": 116.78}, "sites": [["Zn", "2a", 0, 0, 0], ["Zn", "2a", 0.0907, 0, 0.4676], ["Zn", "2a", 0.2743, 0, 0.9261], ["Ge", "2a", 0.3608, 0, 0.4214], ["F", "2a", 0.0947, 0, 0.87], ["F", "2a", 0.1039, 0, 0.2546], ["F", "2a", 0.2372, 0, 0.6773], ["F", "2a", 0.3198, 0, 0.1887], ["F", "2a", 0.4666, 0, 0.9897], ["F", "2a", 0.5437, 0, 0.4758], ["F", "2a", 0.8172, 0, 0.9472], ["F", "2a", 0.9073, 0, 0.4063]], "relaxed_in": "r²SCAN", "starting_structure": "a calculated one from the Alexandria database"}, "ground_state": {"method": "r²SCAN", "program": "dft", "energy_above_hull_meV_per_atom": 109, "magnetic_order": "none"}, "notes_on_the_results": {"notes": ["The bands are r²SCAN's, corrected by a fit to HSE06's own levels at 42 k-points. Near the edges the fit misses a point that is left out of it by about 2 meV, on average.", "The bands have a gap of 5.53 eV, against a gap of 4.53 eV in r²SCAN with spin–orbit coupling.", "Within 0.3 eV of their bottom, the conduction bands have minima at the zone-boundary point k = (0, 0, 0.5) (one valley) and at the zone-boundary point k = (1, 0, −0.5) (one valley, 0.04 eV higher). Here k is in the reciprocal axes of the conventional cell. Valleys with a barrier of under 15 meV between them count as one."]}, "run_times": {"this_property": ["r²SCAN+SOC single point with band energies, 7 runs (12 atoms, 54 k-points): from 12 s (bands at 11 k-points) to 48 s (bands at 100 k-points) on 16 vCPUs, summing to 3.0 min.", "Gaussian-process model of a hybrid's correction to the bands, 3 runs: 1 s each on 4 vCPUs (Intel Xeon), summing to 3 s.", "HSE06+SOC single point with band energies, 2 runs (12 atoms, 24 k-points, light settings): 81 s (bands at 18 k-points) and 2.3 min (bands at 13 k-points) on 16 vCPUs.", "BoltzTraP2, band interpolation and Boltzmann transport (12 atoms, 6 bands, 341 irreducible k-points): 5 s on 4 vCPUs (Intel Xeon).", "BoltzTraP2, band interpolation and search for valleys (12 atoms, 6 bands, 341 irreducible k-points): 3 s on 4 vCPUs (Intel Xeon).", "Together these used 1.8 vCPU-hours."]}}